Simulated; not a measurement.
{"formula": "Rb2Mg(H2P2O7)2·2H2O", "space_group": "P-1", "property": "band gap", "method": {"name": "HSE06, without phonons or spin–orbit coupling, but for the values that name the coupling", "program": "dft"}, "notes": ["HSE06's band edges were sought on its k-mesh, at points where the ground state's bands lie at or near their edges, and where its own levels pointed to a narrower gap. So a place that symmetry doesn't fix is usually taken from those bands, and is only rough.", "Coordinates of k are in the reciprocal axes of the conventional cell."], "structure": {"cell": {"a": 6.925, "b": 7.403, "c": 7.76, "alpha": 81.58, "beta": 70.35, "gamma": 85.1}, "sites": [["Rb", "2i", 0.3979, 0.7763, 0.2114], ["Mg", "1a", 0, 0, 0], ["H", "2i", 0.1233, 0.1852, 0.6459], ["H", "2i", 0.121, 0.3185, 0.7877], ["H", "2i", 0.2411, 0.4611, 0.0389], ["H", "2i", 0.4231, 0.2338, 0.4165], ["P", "2i", 0.1548, 0.2328, 0.2563], ["P", "2i", 0.2618, 0.6919, 0.7456], ["O", "2i", 0.0626, 0.2073, 0.7749], ["O", "2i", 0.087, 0.7273, 0.6473], ["O", "2i", 0.1857, 0.1136, 0.1078], ["O", "2i", 0.2339, 0.1564, 0.411], ["O", "2i", 0.2418, 0.4983, 0.842], ["O", "2i", 0.2504, 0.4231, 0.1686], ["O", "2i", 0.2469, 0.8373, 0.8654], ["O", "2i", 0.4551, 0.7088, 0.5689]], "relaxed_in": "r²SCAN", "starting_structure": "a calculated one from the Materials Project"}, "values": {"band_gap_eV": 7.29, "gap_type": "indirect, but nearly direct", "valence_top_at": "near k = (0.19, −0.35, 0.49)", "conduction_bottom_at": "Γ", "least_direct_gap_eV": 7.3, "least_direct_gap_at": "Γ", "band_gap_with_spin_orbit_eV": 7.29}, "ground_state": {"method": "r²SCAN", "program": "dft", "energy_above_hull_meV_per_atom": 0, "band_gap_eV": 6.14, "magnetic_order": "none"}, "notes_on_the_results": {"notes": ["Spin–orbit coupling doesn't change the gap in r²SCAN on this structure, and so is taken not to change HSE06's."], "on_the_method": {"known_error": "In our tests on 19 crystals other than halides to which it gave over 6 eV, HSE06 missed the measured gap, mostly an edge of absorption, by 0.65 eV on average, and was usually too narrow."}}, "run_times": {"this_property": ["HSE06 single point with band energies (31 atoms, 18 k-points, bands at 7 k-points): 25 s on 16 vCPUs (AMD EPYC).", "r²SCAN+SOC single point with band energies (31 atoms, 36 k-points, with a search for the band edges over many further k-points): 24 s on 16 vCPUs (AMD EPYC).", "Together these used 13 vCPU-minutes.", "Of these, the runs added for a study of the band edges with spin–orbit coupling (methods run: r²SCAN+SOC) used 6.4 vCPU-minutes.", "A calculation may also rest on runs that weren't added for it."]}}